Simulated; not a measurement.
{"formula": "Lu6Co2Ga", "space_group": "Immm", "property": "Bader charges", "method": {"name": "r²SCAN, with Bader's analysis of the density", "program": "our DFT code", "known_error": "In our tests on over 100 crystals, our DFT code's and VASP's mean charges of an element differed by 0.01 e in the median, and by about 0.3 e at most, in perchlorates, where our DFT code's match a calculation with all the electrons."}, "notes": ["Sites are numbered by element in the order of the structure's list, and are given only where an element's atoms differ by 0.05 e or more.", "A Bader charge is not an oxidation state: in a salt it's usually smaller, and in an alloy it also counts how the atoms share the space.", "Our own script averages the atoms' charges, and gives any maximum of the density on a bond between two like atoms of a non-metal or metalloid to those atoms.", "Electrons between the atoms, as in an electride, count as an atom's unless the density has a maximum there.", "The remaining notes are on the crystal's structure and ground state.", "r²SCAN puts the magnetic metals Cr, Fe and Co too low in energy beside many of their compounds, so one that has been made can seem unstable, most of all where that element is among its competing phases."], "caution": "The crystal's structure or ground state is in some doubt; see the notes after the results.", "structure": {"cell": {"a": 9.001, "b": 9.247, "c": 9.541}, "sites": [["Lu", "8l", 0, 0.302, 0.2404], ["Lu", "8m", 0.1907, 0, 0.1732], ["Lu", "8n", 0.2793, 0.3186, 0], ["Co", "4g", 0, 0.1583, 0], ["Co", "4i", 0, 0, 0.3849], ["Ga", "2b", 0, 0.5, 0.5], ["Ga", "2d", 0.5, 0, 0.5]], "relaxed_in": "r²SCAN", "starting_structure": "a calculated one from the Open Quantum Materials Database"}, "values": {"mean_charges_e": {"Lu": 1.02, "Co": -2.01, "Ga": -2.12}, "charges_of_unlike_sites_e": {"Lu1": 0.89, "Lu2": 1.07, "Lu3": 1.11, "Ga1": -2.28, "Ga2": -1.96}, "mean_basin_volumes_Å3": {"Lu": 19.6, "Co": 23.9, "Ga": 33.0}}, "ground_state": {"method": "r²SCAN", "program": "our DFT code", "energy_above_hull_meV_per_atom": 14, "magnetic_order": "antiferromagnetic", "kind_of_order_is_decided_in_this_method": false}, "notes_on_the_results": {"notes": ["The remaining notes are on the crystal's structure and ground state.", "The magnetic order is undecided, since the lowest states are too close to rank with confidence. DFT often gives a metal weak moments that the real one lacks, so this one's may not be real."]}, "run_times": {"this_property": ["Our DFT code, r²SCAN single point with Bader charges (36 atoms, 108 k-points, spin-polarised): 10 min on 16 vCPUs (Intel Xeon)."]}}